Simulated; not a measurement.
{"formula": "Tl2CdBr2F2", "space_group": "I4/mmm", "property": "relaxed structure and formation energy", "method": {"name": "r²SCAN+rVV10", "program": "our DFT code"}, "notes": ["A learned potential took the relaxation's first steps, and DFT finished it. No distortion of lower symmetry was looked for, except any that an order of spins or orbitals brings, so the crystal may be unstable against one.", "The values with spin–orbit coupling rest on a further run, with no atom moved. All the others leave it out. In our tests on six compounds, our DFT code and VASP differed by 0.01 eV per atom on average in the coupling's effect on the formation energy.", "The hull is built from a list of measured and predicted phases of these elements, in the same method. Most of those were relaxed by a learned potential and then loosely by DFT, which in a few left the potential's cell as it was.", "Without spin–orbit coupling, which lowers free atoms of Tl, Pb, Bi and Po, the cohesive energy is too high.", "The formation energy is relative to hcp Tl, hcp Cd, solid Br₂ and F₂ molecules.", "Our list of phases has no other structure of this formula, so none was compared.", "Without spin–orbit coupling, the gap in r²SCAN+rVV10 of a halide of Tl or Pb is typically about 10% too narrow.", "With spin–orbit coupling a gap in r²SCAN+rVV10 is usually too narrow, so it needn't be nearer the real one than the gap without."], "values": {"formation_energy_eV_per_atom": -1.607, "energy_above_hull_meV_per_atom": 22, "cohesive_energy_eV_per_atom": 3.15, "band_gap_eV": 2.45, "gap_is_direct": false, "least_direct_gap_eV": 3.4, "density_g_per_cm3": 7.17, "volume_Å3_per_atom": 23.8, "magnetic_order": "none", "formation_energy_with_spin_orbit_eV_per_atom": -1.554, "band_gap_with_spin_orbit_eV": 2.35, "least_direct_gap_with_spin_orbit_eV": 3.26, "dimensions_of_bonding": 3, "is_polar": false, "nearest_neighbours_Å": {"Cd–F": 2.28, "Cd–Br": 2.71, "Tl–F": 3.0}, "neighbours": {"Tl": "4 F at 3.00 Å and 5 Br (4 at 3.31 and 1 at 3.37 Å)", "Cd": "4 F at 2.28 Å and 2 Br at 2.71 Å [CdF₄Br₂ octahedron]", "Br": "1 Cd at 2.71 Å and 5 Tl (4 at 3.31 and 1 at 3.37 Å)", "F": "2 Cd at 2.28 Å (180° apart) and 4 Tl at 3.00 Å"}, "shortest_distances_of_other_pairs_Å": {"Tl–Cd": 3.76, "Tl–Tl": 3.89}, "lowest_mixture_of_other_formulas": [{"formula": "TlBr", "space_group": "Pm-3m", "share_of_atoms": 0.571, "formation_energy_eV_per_atom": -0.954, "structure_is_from": "the Materials Project"}, {"formula": "CdF2", "space_group": "Fm-3m", "share_of_atoms": 0.429, "formation_energy_eV_per_atom": -2.529, "structure_is_from": "the Materials Project"}], "energy_above_that_mixture_meV_per_atom": 22}, "structure": {"cell": {"a": 4.557, "c": 16.041}, "sites": [["Tl", "4e", 0, 0, 0.3788], ["Cd", "2a", 0, 0, 0], ["Br", "4e", 0, 0, 0.1687], ["F", "4c", 0, 0.5, 0]], "relaxed_in": "r²SCAN+rVV10", "before_relaxation": {"source": "a calculated one from the Alexandria database", "space_group": "I4/mmm", "cell": {"a": 4.678, "c": 16.715}, "sites": [["Tl", "4e", 0, 0, 0.3772], ["Cd", "2a", 0, 0, 0], ["Br", "4e", 0, 0, 0.1633], ["F", "4c", 0, 0.5, 0]]}}, "notes_on_the_results": {"notes": ["Through its 5 Br and 4 F, Tl shares faces with 5 Tl and 4 Cd, edges with 4 Tl, and corners with 8 Tl and 1 Cd. Through its 2 Br and 4 F, Cd shares faces with 8 Tl, and corners with 2 Tl and 4 Cd (Cd–F–Cd 180°).", "No moments survive from a start with parallel spins.", "The band gap is indirect, from a point near k = (0.46, 0, 1) to the zone-boundary point k = (0, 0, 1). The least direct gap lies at a point near k = (0.15, 0.13, 1). Here k is in the reciprocal axes of the conventional cell."], "on_the_method": {"known_error": "On compounds with a large volume per atom in our tests, it missed measured formation enthalpies by 0.06 eV per atom and volumes by 1.7% on average. Its competing phases and elements may have used any of our builds. Put on one zero, their energies agreed within 0.13 meV per atom in nine of ten, but about one magnetic run in fifty ended in another state."}}, "run_times": {"relaxation_and_ground_state": ["The learned potential PET-MAD, first guess at the structure, which DFT may not use (7 atoms): 13 s on 4 vCPUs (AMD EPYC).", "Our DFT code, r²SCAN+rVV10 single point, 2 runs (7 atoms): 7 s (36 k-points) and 12 s (75 k-points, spin-polarised) on 4 vCPUs (Intel Xeon).", "Our DFT code, r²SCAN+rVV10 relaxation (7 atoms, 75 k-points, 6 steps): 15 s on 4 vCPUs (Intel Xeon).", "Our DFT code, r²SCAN+rVV10 relaxation (7 atoms, 243 k-points, 2 steps): 6 s on 16 vCPUs (Intel Xeon).", "Our DFT code, r²SCAN+rVV10 single point with band energies, 5 runs (7 atoms, 75 k-points): from 8 s (bands at 15 k-points) to 13 s (bands at 56 k-points) on 4 vCPUs (Intel Xeon), summing to 54 s.", "Our DFT code, r²SCAN+rVV10+SOC single point with band energies (7 atoms, 36 k-points, bands at 11 k-points): 16 s on 4 vCPUs (Intel Xeon).", "Our DFT code, r²SCAN+rVV10+SOC single point with band energies (7 atoms, 36 k-points, with a search for the band edges over many further k-points): 7 s on 16 vCPUs (Intel Xeon).", "Together these used 11 vCPU-minutes."]}}